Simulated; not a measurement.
{"formula": "Sr3Pd3Si2", "space_group": "Pnma", "property": "plasma frequency and Fermi velocity", "method": {"name": "r²SCAN", "program": "The DFT code and BoltzTraP2 26.3.1", "known_error": "In our tests on 28 metals, its plasma frequencies missed the measured ones by 13% in the median and were mostly too high, most of all in the magnets Fe and FeSn, at 1.7 and 2.6 times the measured."}, "notes": ["BoltzTraP2 interpolated the bands from 920 irreducible k-points. The sums over the Fermi surface are at 300 K, without spin–orbit coupling. The plasma frequency is Drude's, unscreened. All electrons are taken to have one mean free path λ, which isn't calculated. Correlations that make electrons heavier are left out."], "values": {"plasma_frequency_eV": 1.92, "rms_fermi_velocity_1e5_m_per_s": 2.91, "resistivity_times_mean_free_path_1e-16_ohm_m2": 41.9, "lowest_plasma_frequency_eV": 1.75, "highest_plasma_frequency_eV": 2.01, "resistivity_times_mean_free_path_along_best_axis_1e-16_ohm_m2": 37.9, "resistivity_times_mean_free_path_along_worst_axis_1e-16_ohm_m2": 50.6}, "structure": {"cell": {"a": 8.01, "b": 15.033, "c": 6.204}, "sites": [["Sr", "4c", 0.1556, 0.25, 0.1107], ["Sr", "8d", 0.0158, 0.1068, 0.6386], ["Pd", "4c", 0.3121, 0.25, 0.5403], ["Pd", "8d", 0.1455, 0.039, 0.1104], ["Si", "8d", 0.1457, 0.5925, 0.8689]], "relaxed_in": "r²SCAN", "starting_structure": "a calculated one from the Alexandria database"}, "ground_state": {"method": "r²SCAN", "program": "dft", "energy_above_hull_meV_per_atom": 19, "magnetic_order": "none"}, "notes_on_the_results": {"notes": ["The plasma frequency is 2.01 eV along c, 2.00 along b and 1.75 along a, with a root mean square of 1.92. On their own k-mesh, these sums have 0.39 states per eV and atom at the Fermi level.", "The resistivity times λ is 37.9 × 10⁻¹⁶ Ω m² along c, 39.4 along b and 50.6 along a, with a harmonic mean of 41.9."]}, "run_times": {"this_property": ["r²SCAN single point with band energies, 10 runs (32 atoms, 60 k-points): from 54 s (bands at 364 k-points) to 3.4 min (bands at 460 k-points) on 16 vCPUs, summing to 17 min.", "BoltzTraP2, band interpolation and Boltzmann transport, 5 runs (32 atoms, 11 bands): from 2 s (30 irreducible k-points) to 6 s (920 irreducible k-points) on 4 vCPUs (AMD EPYC), summing to 14 s.", "Together these used 4.5 vCPU-hours."]}}